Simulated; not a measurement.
{"formula": "Zr2TiZn3", "space_group": "P4/mmm", "property": "surface energy and work function", "of": {"face": "(0 0 1)", "terminations": ["Zn, with Zr at 1.71 Å beneath it as cut", "Zr, with Zn at 1.77 Å beneath it as cut"]}, "method": {"name": "r²SCAN on a slab", "program": "dft", "known_error": "In our r²SCAN tests, work functions were 0.2 eV too low on average and up to 0.7 (37 faces of 16 crystals), and five elements' mean surface energies within 21% of measurement; compounds' are untested."}, "notes": ["The surface stress is rough: in our test on one face of a metal, it went from 0.8 to 1.9 N/m with the mesh and the thickness.", "The cut breaks 38.0 Zr–Zn (2.86 Å) and 9.5 Zr–Zr (3.42 Å) bonds per nm², for the two new faces together.", "The slab's two sides differ, so its energy and stress are their means, and any pair of numbers is in the order of the terminations.", "The slab is bare and stoichiometric. A learned potential (PET-OMat) chose its cut and starting positions, from which r²SCAN relaxed it, with its middle held. A reconstruction may have been missed, and no other thickness was tried."], "structure": {"cell": {"a": 3.244, "c": 9.852}, "sites": [["Zr", "2g", 0, 0, 0.3262], ["Ti", "1a", 0, 0, 0], ["Zn", "1d", 0.5, 0.5, 0.5], ["Zn", "2h", 0.5, 0.5, 0.1467]], "relaxed_in": "r²SCAN", "starting_structure": "a calculated one from the Alexandria database", "slab": {"atoms": 12, "thickness_A": 19.7, "surface_cell": {"a": 3.24, "b": 3.24, "gamma": 90.0}}}, "values": {"mean_surface_energy_J_per_m2": 2.01, "work_function_eV": [4.09, 4.07], "mean_tensile_surface_stress_averaged_over_directions_N_per_m": 2.9, "outer_atoms_move_out_from_slab_middle_A": [{"Zn": 0.03}, {"Zr": -0.06}]}, "ground_state": {"method": "r²SCAN", "program": "dft", "energy_above_hull_meV_per_atom": 17, "magnetic_order": "none"}, "notes_on_the_results": {"notes": ["Another cut of this face gives 2.08 J/m², as the mean of its two sides."]}, "run_times": {"this_property": ["The learned potential PET-OMat, first guess at the structure, which DFT may not use (6 atoms): 8 s on 4 vCPUs (AMD EPYC).", "The learned potential PET-OMat, screening and relaxations of candidate slabs, 3 runs (at most 112 atoms): from 31 s (1 face) to 2.5 min (14 faces) on 16 vCPUs, summing to 3.9 min.", "r²SCAN relaxation in a fixed cell, 5 runs (cell with vacuum): from 14 s (12 atoms, 144 k-points, 4 steps) to 3.0 min (60 atoms, 24 k-points, 7 steps) on 16 vCPUs, summing to 5.7 min.", "r²SCAN single point, 5 runs: from 29 s (6 atoms, 2,023 k-points) to 73 s (6 atoms, 2,244 k-points) on 4 vCPUs, summing to 3.8 min.", "r²SCAN single point, 4 runs: from 17 s (12 atoms, 1,020 k-points) to 2.1 min (60 atoms, 51 k-points, cell with vacuum) on 16 vCPUs (AMD EPYC), summing to 4.1 min.", "Together these used 3.9 vCPU-hours.", "These runs were for 5 cuts of its faces together."]}}